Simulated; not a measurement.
{"formula": "LiTi3Cl8", "space_group": "Cm", "property": "magnetic ground state among collinear orders", "method": {"name": "r²SCAN+U+rVV10 (U = 1.4 eV on Ti)", "program": "dft", "known_error": "On oxides and halides with a U in our tests, it told rightly whether a magnet has a net moment or is an antiferromagnet in 158 of 184, missed measured ordered moments by 0.3 μB on average, and gave an order to 10 of 11 that really have none. Its competing phases and elements may have used any of our builds. Put on one zero, their energies agreed within 0.13 meV per atom in nine of ten, but about one magnetic run in fifty ended in another state."}, "notes": ["The moments are spins alone, and a site's is that within a sphere whose radius is about 0.4 of its atom's shortest bond.", "A label such as Ti1 counts that element's sites, in the structure's order.", "In our tests on five chlorides and bromides, the gap in r²SCAN with a U was up to 1.5 eV too narrow."], "caution": "Some of these results are doubtful; see the notes after them.", "structure": {"cell": {"a": 12.676, "b": 7.135, "c": 7.208, "beta": 125.58}, "sites": [["Li", "2a", 0, 0, 0], ["Ti", "2a", 0.5081, 0, 0.0036], ["Ti", "4b", 0.2572, 0.2392, 0.0063], ["Cl", "2a", 0.2574, 0, 0.2512], ["Cl", "2a", 0.2561, 0, 0.753], ["Cl", "2a", 0.7582, 0, 0.2476], ["Cl", "2a", 0.7549, 0, 0.7714], ["Cl", "4b", 0.0168, 0.2441, 0.7719], ["Cl", "4b", 0.4971, 0.25, 0.2383]], "relaxed_in": "r²SCAN+U+rVV10 (U = 1.4 eV on Ti)", "starting_structure": "a guess, made by putting other elements into another crystal's structure, and relaxing or resizing it with learned potentials"}, "values": {"magnetic_order": "antiferromagnetic", "kind_of_order_is_decided_in_this_method": false, "net_moment_μB_per_formula_unit": 0.0, "site_moments_μB": {"Ti1": [1.51, -1.51], "Ti2": [1.17, -1.17]}, "list_of_orders": [{"order": "the ground state's order (spins opposed in none of the Ti2–Ti2 pairs at 3.44 Å, all of the Ti1–Ti2 pairs at 3.65 Å, all at 3.67 Å, half at 6.17 Å and none at 6.22 Å)", "energy_meV_per_magnetic_atom": -9.1}, {"order": "spins opposed in none of the Ti2–Ti2 pairs at 3.44 Å, all of the Ti1–Ti2 pairs at 3.65 Å, all at 3.67 Å, all at 6.17 Å and all at 6.22 Å", "energy_meV_per_magnetic_atom": -8.8}, {"order": "spins opposed in none of the Ti2–Ti2 pairs at 3.44 Å, all of the Ti1–Ti2 pairs at 3.65 Å, half at 3.67 Å, 3/4 at 6.17 Å and half at 6.22 Å", "energy_meV_per_magnetic_atom": -7.2}, {"order": "parallel spins", "energy_meV_per_magnetic_atom": 0}, {"order": "spins opposed in all of the Ti2–Ti2 pairs at 3.44 Å, half of the Ti1–Ti2 pairs at 3.65 Å, half at 3.67 Å, half at 6.17 Å and half at 6.22 Å", "energy_meV_per_magnetic_atom": 33}]}, "ground_state": {"method": "r²SCAN+U+rVV10", "program": "dft", "energy_above_hull_meV_per_atom": 5}, "notes_on_the_results": {"notes": ["By their coarse meshes of k-points, the list's energies can be several meV off.", "The crystal's relaxation moved far from the starting structure.", "The magnetic order is undecided, since the lowest states are too close to rank with confidence. One of them has a net moment of 1.0 μB per formula unit, and the values are for another. Spins are parallel out to 3.41 Å, and opposed in all of the Ti1–Ti2 pairs at 3.62 Å and in all at 3.66 Å.", "This is the lowest state found from 19 collinear starts. The list's distances and energies, per Ti, are from rougher runs with fewer k-points, on the structure relaxed from parallel spins. With the two compared states relaxed and with the full k-points, this state lies 11.6 meV per Ti below parallel spins. The list leaves out further states, from −6.8 up.", "The electrons with a U may settle in several states, and this is the lowest that a search found in this cell. A run that starts from free atoms' orbitals, with high parallel spins, ends instead in a metal. That lies 31 meV per atom above the lowest state that a search of the orbitals finds, with both on a starting guess that a learned potential had relaxed and DFT hadn't."]}}